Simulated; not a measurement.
{"formula": "La2Ir4Ge3P", "space_group": "P-4m2", "property": "orbital make-up of the electronic states", "method": {"name": "r²SCAN, with Löwdin's projections of the states", "program": "our DFT code", "known_error": "In our tests on 61 crystals, our DFT code and VASP agreed within 0.05 eV on a centre and 1 point on a share nine times in ten, but another choice of orbitals often changes a share by 10 to 60% of itself, and typically moves a centre by 0.1 eV, or by 0.3 for an early metal's d and 0.7 for a metal's p."}, "notes": ["Our DFT code projects the states on free atoms' orbitals, made orthogonal by Löwdin's method, and our own script averages over energy, so counts and shares are approximate.", "A shell's centre is the mean energy of the middle 80% of its filled states, over all its element's atoms, and its marks are the means around their 10% and 90% points. Its count includes its share of the bonds, so a formally empty shell has one too.", "Energies are from the Fermi level, and states are counted down to −12 eV, or −17 for La 5d, Ge 4s, Ge 4p and P 3p. A shell may have gaps between its marks, so its centre is a mean and needn't be a level. Weight in a distant band can pull a mark far out, and the centre too.", "Densities of states are of both spins, and are converged to about 5%, except beside narrow peaks and in dips. Those at the Fermi level are averaged over about 0.1 eV, so beside a steep edge they take in its tail.", "The rest of the states lies in shells that aren't named, such as most elements' outer s, or in no orbital, as between the atoms. Most metals' empty p shells aren't projected on, so their neighbours' counts and shares take in part of that weight.", "The d shell of La is wide enough to take in part of the neighbours' states, so its weight in the filled states and at the Fermi level can be too high.", "The f shell of La is empty in the free atom, so its count is mixed in from other states, and its weight in the filled states and at the Fermi level depends much on the projection.", "These states are calculated without spin–orbit coupling, which would split Ir 5d."], "values": {"filled_shells": {"La 5d": {"electrons_per_atom": 2.2, "centre_eV": -3.04, "lower_mark_eV": -8.7, "upper_mark_eV": -0.5}, "La 4f": {"electrons_per_atom": 0.2, "centre_eV": -2.06, "lower_mark_eV": -5.5, "upper_mark_eV": -0.3}, "Ir 5d": {"electrons_per_atom": 8.0, "centre_eV": -3.1, "lower_mark_eV": -5.5, "upper_mark_eV": -1.3}, "Ge 4s": {"electrons_per_atom": 1.4, "centre_eV": -9.48, "lower_mark_eV": -10.7, "upper_mark_eV": -3.9}, "Ge 4p": {"electrons_per_atom": 2.8, "centre_eV": -4.01, "lower_mark_eV": -6.9, "upper_mark_eV": -0.9}, "P 3p": {"electrons_per_atom": 3.5, "centre_eV": -4.63, "lower_mark_eV": -7.5, "upper_mark_eV": -0.9}}, "states_at_the_fermi_level_per_eV_per_atom": 0.36, "mean_states_per_eV_per_atom_in_ranges_from_the_fermi_level": {"−1.5 to 0 eV": 0.55, "−0.3 to 0 eV": 0.35, "0 to 0.3 eV": 0.37, "0 to 1.5 eV": 0.43}, "shares_at_the_fermi_level_percent": {"Ir 5d": 31, "La 5d": 28, "Ge 4p": 25, "P 3p": 3, "La 4f": 3, "Ge 4s": 2, "the rest": 7}, "states_at_the_fermi_level_per_eV_per_atom_of_its_element": {"La 5d": 0.49, "La 4f": 0.058, "Ir 5d": 0.28, "Ge 4s": 0.027, "Ge 4p": 0.3, "P 3p": 0.12}}, "structure": {"cell": {"a": 4.298, "c": 9.937}, "sites": [["La", "2g", 0, 0.5, 0.2608], ["Ir", "1a", 0, 0, 0], ["Ir", "1b", 0.5, 0.5, 0], ["Ir", "2g", 0, 0.5, 0.615], ["Ge", "1c", 0.5, 0.5, 0.5], ["Ge", "2g", 0, 0.5, 0.8681], ["P", "1d", 0, 0, 0.5]], "relaxed_in": "r²SCAN", "starting_structure": "a calculated one from the Alexandria database"}, "ground_state": {"method": "r²SCAN", "program": "our DFT code", "energy_above_hull_meV_per_atom": 2, "magnetic_order": "none"}, "notes_on_the_results": {"notes": ["Within 1.5 eV of the Fermi level the density of states, per eV and atom and averaged over about 0.1 eV, is highest (0.74) at −1.15 eV. Within 1.5 eV of the Fermi level it is lowest (0.31) at +1.40 eV."]}, "run_times": {"this_property": ["Our DFT code, r²SCAN single point with density of states (10 atoms, 256 k-points, 1,575-point k-mesh for the density of states): 34 s on 16 vCPUs (AMD EPYC)."]}}